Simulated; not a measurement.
{"formula": "Sr2MgP2", "space_group": "Ibam", "property": "dielectric response", "method": {"name": "r²SCAN perturbation theory for the field, and r²SCAN+rVV10 finite displacements for the vibrations, at 0 K", "program": "dft", "known_error": "In our tests against measurements, in r²SCAN, electronic permittivities of main-group and closed-shell compounds were typically 4% too high (65 crystals), and static ones under 20 were 4% off (85, mostly measured at room temperature)."}, "notes": ["The indices and the reflectance, at normal incidence, hold well below the gap and above the vibrations, and the polarisability is by Clausius and Mossotti's relation. A single permittivity is a mean over directions, and the single index and the reflectance follow from the mean electronic permittivity. The principal indices are listed lowest first, and the birefringence is their spread.", "Tensors have x along a and y in the plane of a and b, and a Born tensor is that of the atom at its site's listed position, with a row for each direction of the field.", "The listed frequencies are harmonic, at Γ and transverse, with each degenerate set given once. Stability away from Γ wasn't calculated.", "The remaining notes are on the crystal's structure and ground state.", "The gap in r²SCAN+rVV10 is typically 20 to 30% too narrow, by our tests."], "values": {"static_permittivity": 15.8, "electronic_permittivity": 6.89, "ionic_permittivity": 8.88, "refractive_index": 2.62, "principal_refractive_indices": [2.577, 2.608, 2.686], "birefringence": 0.109, "reflectance_below_the_gap": 0.201, "electronic_polarisability_Å3_per_formula_unit": 20.8, "static_permittivity_tensor": [[15.6, 0, 0], [0, 12.4, 0], [0, 0, 19.3]], "electronic_permittivity_tensor": [[6.8, 0, 0], [0, 6.64, 0], [0, 0, 7.21]], "born_charges_e": [{"site": "Sr", "mean": 2.35, "tensor": [[2.31, 0.29, 0], [-0.01, 2.38, 0], [0, 0, 2.37]]}, {"site": "Mg", "mean": 1.58, "tensor": [[1.6, 0, 0], [0, 1.18, 0], [0, 0, 1.94]]}, {"site": "P", "mean": -3.14, "tensor": [[-3.11, -0.43, 0], [-0.44, -2.97, 0], [0, 0, -3.34]]}], "infrared_active_frequencies_cm-1": [91, 109, 127, 160, 188, 194, 238, 285, 317, 332], "permittivity_that_each_adds": [0.05, 0.08, 3.12, 2.47, 1.24, 0.13, 0.02, 0.92, 0.46, 0.39], "other_optical_frequencies_cm-1": [84, 107, 111, 112, 115, 119, 126, 168, 179, 189, 202, 248, 252, 266, 295, 296, 360], "highest_polar_longitudinal_frequency_cm-1": 369}, "structure": {"cell": {"a": 6.847, "b": 12.325, "c": 6.242}, "sites": [["Sr", "8j", 0.1688, 0.3562, 0], ["Mg", "4a", 0, 0, 0.25], ["P", "8j", 0.2223, 0.1111, 0]], "relaxed_in": "r²SCAN+rVV10", "starting_structure": "a calculated one from the Alexandria database"}, "ground_state": {"method": "r²SCAN+rVV10", "program": "dft", "energy_above_hull_meV_per_atom": 25, "magnetic_order": "none"}, "notes_on_the_results": {"notes": ["Of the 8.88 that the ions add to the mean permittivity, 3.12 comes from the vibration at 127 cm⁻¹ (kinetic energy 49% P, 33% Sr and 18% Mg), 2.47 from that at 160 cm⁻¹ (66% P and 30% Sr) and 1.24 from that at 188 cm⁻¹ (72% P and 25% Sr). The polar vibrations' mean frequency, weighted by what each adds and taken over inverse squares, is 158 cm⁻¹.", "The lowest optical vibration's kinetic energy is 98% Sr, and the highest one's 80% Mg and 18% P.", "The structure's symmetry forbids piezoelectricity.", "The remaining notes are on the crystal's structure and ground state.", "The crystal lies 25 meV per atom above another structure of this formula, one from OQMD in space group Cmc2_1."]}, "run_times": {"this_property": ["r²SCAN+rVV10 finite-difference Γ-point phonons with their ground state (10 atoms, 72 k-points): 22 s on 16 vCPUs (AMD EPYC).", "r²SCAN DFPT permittivity and Born charges with their ground state (10 atoms, 72 k-points, further k-points of its own for the field's response): 37 s on 16 vCPUs (Intel Xeon).", "Together these used 16 vCPU-minutes."]}}